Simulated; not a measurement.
{"formula": "Ba2MgSn3", "space_group": "Cm", "property": "optical response and colour of a metal", "method": {"name": "r²SCAN", "program": "dft", "known_error": "In our tests on 21 metals, its reflectance near 633 nm missed the measured one by 4 percentage points in the median, but by 19 to 28 in copper, TiN and AuAl₂, and in an earlier test by 38 in VN."}, "notes": ["The spectrum is that of independent particles, without local fields or spin–orbit coupling. The free electrons' damping isn't calculated, but taken as 0.1 eV. The transitions between bands are smeared by 0.1 eV, and their lifetimes, which would smooth peaks and dips, are left out.", "A reflectance is a flat surface's at normal incidence, and the colour is that of its mirror reflection in daylight. They and ε are means over polarisations. The film is free-standing and has that mean ε, and the sunlight is AM1.5G. The sphere is far smaller than the wavelength, and a value for a range is a mean over photon energy. The dip is the lowest clear local minimum from 390 to 750 nm, and its place is only rough."], "caution": "Some of these results are doubtful; see the notes after them.", "values": {"unscreened_plasma_energy_of_free_electrons_eV": null, "polarisation_of_plasmon_and_onset": "none, as they are those of the mean ε", "lowest_plasmon_eV": null, "interband_onset_eV": null, "reflectance_percent": {"450 nm": 47, "550 nm": 46, "633 nm": 44, "650 nm": 43}, "permittivity_at_633_nm": {"ε1": 8.3, "ε2": 16}, "dip_in_reflectance": {"wavelength_nm": 670, "reflectance_percent": 43}, "interband_ε2": {"0.5 eV": 12, "0.75 eV": 9.4, "1 eV": 16, "1.25 eV": 24, "1.5 eV": 18, "2 eV": 16, "3 eV": 14, "5 eV": 5.5}, "colour_CIELAB": {"L*": 74, "a*": -2, "b*": -1, "C*": 2}, "sunlight_absorbed_by_an_opaque_piece_percent": 53, "daylight_through_a_10_nm_film_percent": 26, "width_of_hyperbolic_range_eV": 0.0, "absorption_of_a_small_sphere_in_water_um2_per_um3": {"400 to 700 nm": 13, "700 to 1350 nm": 4.8}, "mean_interband_ε2_from_800_to_2500_nm": 16}, "structure": {"cell": {"a": 13.345, "b": 4.881, "c": 8.41, "beta": 129.14}, "sites": [["Ba", "2a", 0, 0, 0], ["Ba", "2a", 0.4908, 0, 0.476], ["Mg", "2a", 0.2321, 0, 0.898], ["Sn", "2a", 0.2184, 0, 0.5497], ["Sn", "2a", 0.727, 0, 0.0526], ["Sn", "2a", 0.7979, 0, 0.4586]], "relaxed_in": "r²SCAN", "starting_structure": "a calculated one from the Alexandria database"}, "ground_state": {"method": "r²SCAN", "program": "dft", "energy_above_hull_meV_per_atom": 58, "magnetic_order": "none"}, "notes_on_the_results": {"notes": ["In this method it is a semimetal, whose few free carriers depend on how the Fermi level is smeared. Their plasma energy comes out about 1.1 eV (1.4 along b, 1.0 at 19° from c and 0.7 at 59° from a), which is too rough to count as a value, and the plasmon gets none either.", "Up to 8 eV, the mean ε₂ of the transitions between bands has a local peak of 25 at 1.3 eV. It is already over 1 at 0.3 eV, the lowest energy that is looked at, so no onset is given.", "At 633 nm, by axis, ε is 6.6 + 18i at 19° from c, 7.4 + 9.9i at 58° from a and 11 + 20i along b. Depending on the polarisation, the reflectance runs from 34 to 49%, a contrast of 15 points.", "The absorption of a small sphere of it in water has no strong, clear peak between 0.5 and 5 eV, but rises to 103 μm² per μm³ by 5 eV. The sphere's plasmon needs ε₁ near −3.5 and a small ε₂.", "From 2.65 eV to 4.21 eV, ε₁ is negative for one polarisation and positive for another. But to count as hyperbolic it has to be larger in size than ε₂ in both, and no such range is 0.05 eV wide. Within that stretch it comes nearest at 3.22 eV, where ε is −4.7 + 14i along b and 3.7 + 11i nearly perpendicular to the bc plane.", "The remaining notes are on the crystal's structure and ground state.", "The ground state's bands, in r²SCAN, touch or overlap only slightly, and that functional can close a real gap."]}, "run_times": {"this_property": ["r²SCAN single point with independent-particle optics (6 atoms, 288 k-points, 144-point k-mesh for the optics, 104 bands, k·p interpolation between the k-points): 93 s on 4 vCPUs (AMD EPYC)."]}}